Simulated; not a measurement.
{"formula": "C16H17CuNO4S", "space_group": "P-1", "property": "effective masses", "method": {"name": "r²SCAN+rVV10 without spin–orbit coupling or phonons, as the bare bands' conductivity masses, averaged over each edge's carriers at 300 K", "program": "The DFT code and BoltzTraP2 26.3.1"}, "notes": ["A carrier's mass is the harmonic mean over directions.", "The distance to the next band is the least at one k-point, among the states within 0.1 eV of the edge.", "The moments are held in their order, which a real crystal may have lost at 300 K. Another order, even of nearly the same energy, can halve or double a heavy mass.", "Values are capped at 50 mₑ. A heavier mass is only rough, and the interpolation's noise can make it far too light.", "Coordinates of k are in the reciprocal axes of the conventional cell.", "The remaining notes are on the crystal's structure and ground state.", "r²SCAN binds monovalent Cu in oxides too weakly against divalent Cu and the metal, by about 0.1 eV for each Cu atom in our test against measurement. So it makes Cu₂O unstable against CuO and Cu, though the real one is stable.", "Without a U, the gap in r²SCAN+rVV10 of a compound with moments on an open d shell can be several times too narrow.", "r²SCAN+rVV10 can choose the wrong magnetic order, or give one to a crystal that really has none."], "caution": "Some of these results are doubtful; see the notes after them.", "structure": {"cell": {"a": 7.66, "b": 7.861, "c": 13.623, "alpha": 102.06, "beta": 102.66, "gamma": 92.96}, "sites": [["N", "2i", 0.145, 0.224, 0.3246], ["H", "2i", 0.0115, 0.0603, 0.9035], ["H", "2i", 0.0033, 0.6525, 0.5779], ["H", "2i", 0.0772, 0.86, 0.4044], ["H", "2i", 0.1401, 0.2532, 0.0639], ["H", "2i", 0.1376, 0.4722, 0.2245], ["H", "2i", 0.2708, 0.2354, 0.7147], ["H", "2i", 0.2864, 0.9972, 0.4381], ["H", "2i", 0.1648, 0.4296, 0.7303], ["H", "2i", 0.2216, 0.7811, 0.2401], ["H", "2i", 0.2443, 0.3495, 0.9227], ["H", "2i", 0.1769, 0.9722, 0.5343], ["H", "2i", 0.3038, 0.0006, 0.8575], ["H", "2i", 0.2993, 0.7926, 0.6897], ["H", "2i", 0.3314, 0.6627, 0.9377], ["H", "2i", 0.3898, 0.4292, 0.8024], ["H", "2i", 0.4064, 0.0254, 0.2742], ["H", "2i", 0.398, 0.2116, 0.223], ["Cu", "2i", 0.3775, 0.3936, 0.4337], ["C", "2i", 0.0155, 0.9719, 0.8317], ["C", "2i", 0.0119, 0.7446, 0.6507], ["C", "2i", 0.1438, 0.111, 0.2355], ["C", "2i", 0.1763, 0.8228, 0.7134], ["C", "2i", 0.1777, 0.9382, 0.8059], ["C", "2i", 0.1822, 0.3901, 0.0717], ["C", "2i", 0.178, 0.5123, 0.1607], ["C", "2i", 0.2036, 0.9033, 0.4617], ["C", "2i", 0.227, 0.6885, 0.1701], ["C", "2i", 0.2393, 0.4444, 0.9921], ["C", "2i", 0.2941, 0.3776, 0.7288], ["C", "2i", 0.28, 0.7434, 0.089], ["C", "2i", 0.2882, 0.62, 1.0002], ["C", "2i", 0.3086, 0.7517, 0.4791], ["C", "2i", 0.3269, 0.0834, 0.2149], ["C", "2i", 0.3632, 0.4267, 0.6421], ["O", "2i", 0.2425, 0.6005, 0.4274], ["O", "2i", 0.2822, 0.3517, 0.5511], ["O", "2i", 0.4584, 0.7873, 0.5447], ["O", "2i", 0.4977, 0.5404, 0.6668], ["S", "2i", 0.3347, 0.9636, 0.0885]], "relaxed_in": "r²SCAN+rVV10", "starting_structure": "a measured one from the Crystallography Open Database"}, "values": {"electron_mass_mₑ": "over 50", "electron_masses_by_direction_mₑ": {"at 15° from [1−10]": "over 50", "at 14° from [110]": "over 50", "normal to the ab plane": "over 50"}, "electron_density_of_states_mass_mₑ": 16, "effective_density_of_conduction_states_at_300_K_per_cm3": 1.6e+21, "conduction_bottom_at": "zone-boundary point k = (0.5, 0.5, −0.5)", "distance_to_the_next_conduction_band_of_its_spin_eV": 1.52, "hole_mass_mₑ": 7.1, "hole_masses_by_direction_mₑ": {"at 22° from [111]": 3.3, "at 18° from [1−10]": 12, "at 9° from [10−1]": 24}, "hole_density_of_states_mass_mₑ": 5.9, "effective_density_of_valence_states_at_300_K_per_cm3": 3.6e+20, "valence_top_at": "zone-boundary point k = (0, 0, 0.5)", "distance_to_the_next_valence_band_of_its_spin_eV": 0.03}, "ground_state": {"method": "r²SCAN+rVV10", "program": "dft", "energy_above_hull_meV_per_atom": 182, "magnetic_order": "antiferromagnetic"}, "notes_on_the_results": {"notes": ["Electrons, whose edge lies at the zone-boundary point k = (0.5, 0.5, −0.5): 110 mₑ at 15° from [1−10], 310 at 14° from [110] and 50000 normal to the ab plane, with a harmonic mean of 250. Their density-of-states mass, with all bands and valleys, is 15.8 mₑ. At the edge's own wavevector, the next band of its spin lies 1.58 eV higher. Among the states within 0.1 eV of the edge, that vertical distance falls to about 1.52 eV.", "The gap of these bands, 1.44 eV, is well under HSE06's, 3.01, but HSE06 can overstate the gaps of such compounds, so either may be the nearer.", "The remaining notes are on the crystal's structure and ground state.", "Its volume ends 5% smaller than in the measured structure from which it began. The calculation leaves out thermal and zero-point expansion."], "on_the_method": {"known_error": "We have no test on magnets or on crystals of molecules or on bands as narrow as its electrons' and holes', whose masses depend strongly on the functional, and whose real carriers often hop as small polarons."}}, "run_times": {"this_property": ["r²SCAN+rVV10 single point with band energies, 5 runs (80 atoms, 64 k-points, spin-polarised): from 2.4 min (bands at 46 k-points) to 13 min (bands at 320 k-points) on 16 vCPUs, summing to 32 min.", "BoltzTraP2, band interpolation and Boltzmann transport (80 atoms, 10 bands, 323 irreducible k-points): 6 s on 4 vCPUs (AMD EPYC).", "Together these used 8.5 vCPU-hours."]}}